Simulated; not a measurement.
{"material": "amorphous SiO₂/largely crystalline HfO₂ with an oxide layer of 75% Be and 25% Tb", "family": "dipole layers between amorphous silica and largely crystalline hafnia", "design": {"dopant": "Be", "codopant": "Tb", "share": 25}, "added_cations_1e14_per_cm2": {"Be": 5.44, "Tb": 1.81}, "method": "Learned potentials made this structure. NEP89 quenched the two films, and PET-MAD relaxed them, and then, with every mass set to 25 u, melted the middle of the stack at 5000 K, held it at 3200 K for 4.5 ps, cooled it to 1400 K in 9 ps and then to 100 K, and relaxed it. r²SCAN in our DFT code at 500 eV (PAW, Γ point, dipole correction) then relaxed it for up to 12 steps, towards 0.12 eV/Å. Atoms tagged 0 stayed where the potentials put them, and those tagged 2 moved as one body. The undoped stacks' and crystalline oxides' values were calculated beforehand in our DFT code, with the same PAW files. A threshold shift is the vacuum step of a blank, which is the same stack with a layer of HfO₂, less this stack's. The learned potential is poor for open 4f shells, so it melted Y in place of Tb, and only the DFT relaxation tells the two apart. There Tb is trivalent, with its 4f electrons held in the core, so their levels are left out of the gap.", "check_against_measurements": "This method missed its check: for six elements, differences between mean shifts were 0.32 V off, where 0.25 was allowed and predicting no change gives 0.44. That supports a large change's direction, and not its size. The other quantities are unchecked. No measured shift was compared for Be. No measured shift was compared for Tb.", "limits": "There is no silicon channel, gate metal or fixed charge, and the layer was put at the interface by hand. The potentials have no explicit long-range electrostatics. PET-MAD's energies favour large dipoles more than r²SCAN's do, so it probably exaggerates differences between layers. The slab's free faces can set its gap. The melt's height is fixed by an assumed volume for each oxide, which the added thickness mostly repeats.", "note": "This is one small glass. Its step scatters from glass to glass by 0.6 to 1.2 V, depending on the layer, so only the mean of many is a prediction. A state's shares are as our DFT code divides it among the atoms, and another division would give other shares.", "caution": "Some of these results are doubtful; see the notes after them.", "zero_of_the_shifts": "The blank only adds HfO₂ to HfO₂, which should shift nothing, yet its vacuum step lies 0.26 ± 0.05 V from that of the stack with no layer, for an unknown cause. So the zero of these shifts is unsure by about that much, and those from the blank were mostly more negative than the measured ones. This layer's mean shift is negative from the blank and positive from the stack with no layer, so the calculation doesn't show which way it moves a threshold.", "threshold_shift_of_all_cells_V": {"mean": -0.131, "standard_error": 0.073, "cells": 128, "mean_from_the_stack_with_no_layer": 0.133}, "r2SCAN": {"vacuum_step_hafnia_less_silica_eV": -0.208, "slab_gap_eV": 4.411, "highest_filled_state_shares": {"O": 0.95, "Si": 0.0, "Hf": 0.05, "Be": 0.0, "Tb": 0.0}, "lowest_empty_state_shares": {"O": 0.68, "Si": 0.24, "Hf": 0.07, "Be": 0.01, "Tb": 0.01}, "threshold_shift_V": -0.808, "largest_force_left_eV_per_angstrom": 0.102, "dopants": {"Be": {"effective_coordination_number": 3.5, "oxygen_bond_angstrom": 1.619, "share_of_its_oxygens_on_Si": 0.35, "share_of_its_oxygens_on_Hf": 0.7}, "Tb": {"effective_coordination_number": 5.53, "oxygen_bond_angstrom": 2.282, "share_of_its_oxygens_on_Si": 0.36, "share_of_its_oxygens_on_Hf": 0.73}}, "Si_O_Si_bridges": 43, "oxygens_on_one_Si": 9, "O_O_bonds": 0}, "structure_from_the_learned_potentials": {"cell_angstrom": [10.5, 10.5, 28.0], "elements": "O Si O O O Si Si Si Si O O Si O O O O Si O O O O O O Si O Si O O O O O Si O O O O Si O O Si O O Si O Si Si O O O Si Si Si Si O Si Si O Si O O O Si Si O O O O O O O O O O Hf O O O Hf Hf Hf O O O Hf O O O O Hf Hf Hf Hf O Hf Hf O O O O O Hf Hf O O O Hf Hf Hf O O O O O O O Hf O O O O O O O Hf O O Hf Hf Hf O O Hf O O O O Hf O O O O O O Hf O O Be O O O O Tb Be Be Be O Be O O Tb Be", "tags": "10011101111111000001100011010111011110101011100001010001110100000111000122221112212121111111212211222121222122221112111221121212211122112211221211111111111111111", "positions_angstrom": [[2.761, 9.163, 12.217], [4.524, 10.298, 5.938], [1.972, 4.996, 6.484], [3.07, 10.39, 9.805], [2.335, 4.011, 10.942], [4.697, 1.724, 11.461], [3.104, 3.962, 7.054], [2.086, 4.564, 12.442], [6.114, 9.57, 10.977], [1.102, 8.121, 10.539], [1.508, 3.645, 13.637], [0.531, 7.317, 11.872], [3.242, 1.146, 11.938], [7.415, 3.529, 10.817], [4.598, 0.019, 7.576], [3.506, 0.895, 5.274], [0.924, 6.164, 6.949], [7.426, 4.479, 6.331], [9.435, 8.549, 8.648], [3.606, 4.731, 13.129], [7.496, 8.73, 10.732], [1.912, 10.171, 6.879], [0.801, 6.593, 8.518], [9.848, 1.529, 6.282], [1.257, 5.94, 12.242], [7.965, 7.218, 11.087], [3.828, 8.836, 5.713], [9.528, 2.15, 11.65], [4.62, 3.964, 6.387], [5.026, 2.487, 12.849], [4.713, 5.118, 10.805], [0.013, 7.634, 9.422], [3.237, 8.404, 8.232], [7.536, 2.201, 13.224], [8.056, 7.183, 12.67], [5.473, 9.158, 12.381], [2.382, 10.445, 11.281], [7.57, 10.186, 7.531], [8.82, 4.488, 12.872], [2.565, 8.672, 6.758], [9.074, 10.176, 12.594], [9.697, 3.078, 6.688], [8.299, 3.122, 12.155], [5.899, 0.692, 10.975], [4.863, 5.571, 12.377], [2.15, 1.126, 6.157], [9.974, 0.565, 7.595], [9.91, 5.659, 6.565], [6.497, 2.114, 6.918], [3.71, 4.096, 10.036], [7.138, 0.727, 6.347], [9.701, 0.552, 11.368], [8.919, 4.444, 7.036], [8.658, 4.427, 8.655], [4.135, 9.626, 8.86], [7.316, 4.563, 9.588], [5.325, 8.998, 9.689], [4.083, 8.511, 12.915], [6.092, 4.233, 8.533], [0.812, 0.28, 11.231], [2.488, 2.455, 7.053], [8.942, 10.105, 8.413], [6.124, 3.7, 6.99], [1.508, 7.546, 6.275], [8.492, 1.073, 5.502], [7.249, 6.1, 10.176], [8.972, 0.236, 9.917], [9.625, 6.944, 10.702], [3.309, 4.565, 8.519], [6.03, 0.002, 5.402], [0.724, 1.404, 5.425], [4.418, 2.639, 10.142], [3.498, 2.77, 20.908], [5.248, 3.887, 21.189], [0.002, 5.297, 20.707], [5.242, 5.258, 22.658], [0.989, 6.948, 18.618], [7.004, 10.43, 18.357], [5.402, 2.932, 17.276], [7.001, 1.304, 22.298], [6.999, 0.047, 20.717], [6.977, 1.911, 18.296], [1.747, 0.008, 22.67], [3.619, 3.0, 14.519], [6.996, 8.021, 20.9], [5.242, 9.39, 19.081], [1.711, 9.552, 18.986], [9.168, 2.503, 15.38], [5.059, 7.754, 17.693], [3.437, 0.055, 18.621], [10.463, 5.298, 18.599], [10.315, 10.247, 18.318], [3.487, 5.298, 20.707], [8.816, 2.647, 17.345], [8.752, 3.886, 21.192], [8.745, 5.26, 22.659], [8.504, 8.811, 14.794], [5.459, 6.646, 19.248], [8.754, 0.008, 22.669], [5.249, 0.009, 22.672], [5.246, 9.139, 21.199], [7.068, 5.4, 18.528], [3.495, 0.046, 20.715], [4.984, 0.828, 17.315], [0.001, 2.771, 20.91], [3.492, 6.549, 22.293], [1.749, 3.888, 21.196], [1.736, 7.771, 17.078], [0.0, 0.048, 20.711], [10.495, 8.022, 20.902], [5.252, 2.451, 22.718], [1.741, 7.701, 22.722], [3.492, 3.945, 16.291], [8.698, 6.548, 17.939], [2.688, 1.755, 18.249], [3.5, 1.301, 22.298], [0.052, 1.763, 18.187], [6.517, 9.04, 16.838], [4.079, 8.683, 14.503], [1.751, 2.45, 22.726], [5.246, 7.698, 22.72], [8.653, 9.412, 19.077], [7.112, 3.995, 17.063], [6.994, 6.551, 22.288], [6.237, 5.398, 13.1], [6.991, 5.297, 20.703], [4.663, 10.339, 15.495], [8.747, 9.139, 21.195], [0.001, 1.3, 22.299], [10.168, 4.23, 16.947], [8.719, 4.115, 19.102], [8.042, 7.433, 16.185], [7.003, 2.772, 20.905], [8.742, 7.701, 22.719], [4.134, 7.005, 12.4], [1.479, 3.978, 19.046], [1.744, 9.139, 21.196], [3.494, 8.022, 20.908], [0.242, 9.035, 16.787], [5.504, 2.854, 15.23], [1.745, 5.259, 22.669], [8.75, 2.451, 22.725], [8.626, 0.474, 17.054], [10.494, 6.553, 22.292], [5.122, 4.195, 18.917], [8.454, 5.976, 14.938], [4.186, 5.594, 19.135], [3.299, 1.124, 14.951], [1.666, 6.108, 15.968], [0.002, 8.033, 13.13], [6.329, 6.501, 16.788], [8.407, 0.523, 14.643], [7.776, 5.732, 13.452], [9.038, 8.539, 13.348], [1.413, 2.551, 18.44], [3.518, 6.285, 17.73], [2.861, 5.328, 16.621], [3.499, 9.054, 17.063], [6.23, 0.526, 14.564], [10.118, 4.432, 14.807], [6.157, 2.079, 13.933]]}, "structure_after_r2SCAN": {"cell_angstrom": [10.5, 10.5, 28.0], "elements": "O Si O O O Si Si Si Si O O Si O O O O Si O O O O O O Si O Si O O O O O Si O O O O Si O O Si O O Si O Si Si O O O Si Si Si Si O Si Si O Si O O O Si Si O O O O O O O O O O Hf O O O Hf Hf Hf O O O Hf O O O O Hf Hf Hf Hf O Hf Hf O O O O O Hf Hf O O O Hf Hf Hf O O O O O O O Hf O O O O O O O Hf O O Hf Hf Hf O O Hf O O O O Hf O O O O O O Hf O O Be O O O O Tb Be Be Be O Be O O Tb Be", "tags": "10011101111111000001100011010111011110101011100001010001110100000111000122221112212121111111212211222121222122221112111221121212211122112211221211111111111111111", "positions_angstrom": [[2.748, 9.199, 12.195], [4.524, 10.298, 5.938], [1.972, 4.996, 6.484], [3.047, 10.39, 9.779], [2.301, 4.076, 10.91], [4.654, 1.748, 11.415], [3.104, 3.962, 7.054], [2.032, 4.611, 12.411], [6.105, 9.59, 10.964], [1.081, 8.13, 10.54], [1.447, 3.648, 13.561], [0.474, 7.357, 11.877], [3.196, 1.181, 11.891], [7.386, 3.557, 10.798], [4.598, 0.019, 7.576], [3.506, 0.895, 5.274], [0.924, 6.164, 6.949], [7.426, 4.479, 6.331], [9.435, 8.549, 8.648], [3.539, 4.793, 13.103], [7.492, 8.765, 10.686], [1.912, 10.171, 6.879], [0.801, 6.593, 8.518], [9.848, 1.529, 6.282], [1.176, 5.975, 12.266], [7.933, 7.246, 11.05], [3.828, 8.836, 5.713], [9.494, 2.199, 11.648], [4.62, 3.964, 6.387], [4.947, 2.563, 12.772], [4.711, 5.109, 10.792], [0.007, 7.63, 9.422], [3.237, 8.404, 8.232], [7.442, 2.285, 13.178], [8.004, 7.226, 12.629], [5.47, 9.161, 12.363], [2.35, 10.466, 11.252], [7.57, 10.186, 7.531], [8.774, 4.564, 12.828], [2.565, 8.672, 6.758], [9.013, 10.224, 12.543], [9.697, 3.078, 6.688], [8.263, 3.183, 12.143], [5.855, 0.707, 10.951], [4.815, 5.596, 12.356], [2.15, 1.126, 6.157], [9.974, 0.565, 7.595], [9.91, 5.659, 6.565], [6.497, 2.114, 6.918], [3.69, 4.109, 10.03], [7.138, 0.727, 6.347], [9.672, 0.604, 11.347], [8.919, 4.444, 7.036], [8.658, 4.427, 8.655], [4.135, 9.626, 8.86], [7.31, 4.583, 9.572], [5.314, 8.99, 9.687], [4.068, 8.525, 12.881], [6.092, 4.233, 8.533], [0.777, 0.299, 11.201], [2.488, 2.455, 7.053], [8.942, 10.105, 8.413], [6.124, 3.7, 6.99], [1.508, 7.546, 6.275], [8.492, 1.073, 5.502], [7.236, 6.13, 10.126], [8.956, 0.274, 9.894], [9.6, 6.96, 10.693], [3.309, 4.565, 8.519], [6.03, 0.002, 5.402], [0.724, 1.404, 5.425], [4.365, 2.639, 10.085], [3.241, 2.895, 20.784], [4.991, 4.012, 21.065], [-0.256, 5.422, 20.583], [4.984, 5.383, 22.534], [0.806, 7.058, 18.463], [6.753, 10.564, 18.263], [5.197, 3.04, 17.182], [6.744, 1.429, 22.175], [6.742, 0.172, 20.593], [6.764, 2.038, 18.202], [1.49, 0.133, 22.547], [3.464, 2.997, 14.436], [6.739, 8.146, 20.776], [4.994, 9.489, 18.957], [1.456, 9.676, 18.863], [9.068, 2.628, 15.299], [4.818, 7.854, 17.572], [3.179, 0.161, 18.499], [10.234, 5.435, 18.516], [10.068, 10.354, 18.208], [3.23, 5.423, 20.584], [8.613, 2.776, 17.238], [8.495, 4.011, 21.068], [8.488, 5.386, 22.535], [8.345, 8.891, 14.706], [5.192, 6.755, 19.128], [8.497, 0.133, 22.545], [4.992, 0.134, 22.548], [4.989, 9.264, 21.075], [6.837, 5.521, 18.419], [3.238, 0.171, 20.591], [4.785, 0.934, 17.245], [-0.256, 2.896, 20.786], [3.235, 6.674, 22.169], [1.492, 4.013, 21.072], [1.516, 7.862, 16.908], [-0.257, 0.174, 20.587], [10.238, 8.148, 20.779], [4.995, 2.576, 22.595], [1.484, 7.826, 22.598], [3.278, 4.007, 16.163], [8.491, 6.669, 17.864], [2.453, 1.866, 18.115], [3.243, 1.426, 22.175], [-0.174, 1.871, 18.087], [6.247, 9.192, 16.696], [4.057, 8.684, 14.468], [1.494, 2.576, 22.602], [4.989, 7.824, 22.597], [8.402, 9.52, 18.948], [6.885, 4.122, 16.96], [6.736, 6.676, 22.164], [6.185, 5.447, 13.088], [6.734, 5.422, 20.579], [4.595, 10.383, 15.44], [8.49, 9.264, 21.071], [-0.256, 1.425, 22.175], [9.97, 4.343, 16.889], [8.476, 4.24, 18.987], [7.867, 7.546, 16.108], [6.746, 2.897, 20.781], [8.485, 7.826, 22.596], [4.095, 7.037, 12.315], [1.247, 4.09, 18.933], [1.487, 9.264, 21.072], [3.237, 8.147, 20.785], [-0.016, 9.1, 16.679], [5.351, 2.92, 15.16], [1.488, 5.384, 22.546], [8.493, 2.576, 22.602], [8.394, 0.599, 16.955], [10.237, 6.678, 22.169], [4.875, 4.312, 18.796], [8.352, 6.075, 14.909], [3.943, 5.7, 19.004], [3.186, 1.118, 14.861], [1.434, 6.162, 15.798], [-0.062, 8.111, 13.111], [6.147, 6.641, 16.69], [8.309, 0.625, 14.584], [7.713, 5.79, 13.424], [8.959, 8.618, 13.306], [1.179, 2.669, 18.317], [3.297, 6.372, 17.556], [2.647, 5.398, 16.473], [3.251, 9.156, 16.943], [6.116, 0.62, 14.473], [10.081, 4.581, 14.769], [6.045, 2.163, 13.878]]}, "notes_on_the_results": {"known_limit": "Where our DFT code holds a lanthanide's 4f shell in the core, it uses pslibrary's PAW files with an added f projector. That projector was set by agreement with VASP, so a repeat in VASP isn't wholly independent. "}, "run_times": ["melt and quench of 2 cells with the learned potential PET-MAD, 64 runs (161 atoms): 2,638 to 6,477 s each on 4 vCPUs (AMD EPYC, Intel Xeon).", "r²SCAN relaxation in our DFT code, 128 runs (161 atoms): 132 to 972 s each on 16 vCPUs (AMD EPYC, Intel Xeon).", "HSE06 single point in our DFT code, 4 runs (161 atoms): 801 to 875 s each on 16 vCPUs (AMD EPYC, Intel Xeon)."]}